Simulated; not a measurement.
{"formula": "Na5Pr4Si4O16F", "space_group": "I-4", "property": "point defect", "of": {"defect": "Na vacancy", "site": ["Na", "2a", 0, 0, 0]}, "method": {"name": "HSE06 supercell at one k-point, with the atoms held where r²SCAN left them after a search in PBEsol, and corrected for its size", "program": "VASP 6.6.1, with our DFT code for the band gap and the permittivities, and pydefect 0.10.1 for the correction", "known_error": "This sort of defect wasn't checked systematically, but donors' levels deeper than 0.1 eV were 0.3 eV from measured ones on average, and anion vacancies' 0.5 eV; it binds localised holes less deeply than our study in r²SCAN, by up to 2 eV in the widest gaps."}, "notes": ["A real Pr ion may take a hole itself, and turn tetravalent, so a state or level that has holes on other atoms may not be real.", "The remaining notes are on the crystal's structure and ground state.", "Pr is calculated as trivalent, with its 4f electrons held in the core, so their moment and levels are left out. Its PAW file is pslibrary's, regenerated with an added f projector that was set by agreement with VASP.", "Pr's filled 4f level can really lie above the anions' bands, and narrow the gap greatly.", "The gap in r²SCAN is usually too narrow, unless a real 4f level lies inside it."], "caution": "Some of these results are doubtful; see the notes after them.", "values": {"host_band_gap_eV": 6.24, "stable_charges": [0, -1], "further_charges_may_be_stable": true, "transition_levels": [{"charges": "0/-1", "above_valence_band_eV": null, "below_conduction_band_eV": null}]}, "structure": {"cell": {"a": 12.019, "c": 5.495}, "sites": [["Na", "2a", 0, 0, 0], ["Na", "8g", 0.0885, 0.3947, 0.4839], ["Pr", "8g", 0.1177, 0.8155, 0.48], ["Si", "8g", 0.1008, 0.2478, 0.991], ["O", "8g", 0.0371, 0.2183, 0.7378], ["O", "8g", 0.0452, 0.1832, 0.22], ["O", "8g", 0.1052, 0.3825, 0.0333], ["O", "8g", 0.2018, 0.7715, 0.0493], ["F", "2b", 0, 0, 0.5]], "relaxed_in": "r²SCAN", "starting_structure": "a calculated one from the Materials Project"}, "ground_state": {"method": "r²SCAN", "program": "our DFT code", "energy_above_hull_meV_per_atom": 0, "magnetic_order_without_4f_moments": "none"}, "notes_on_the_results": {"notes": ["Charges from +1 to −1 were calculated, in a supercell of 90 atoms whose images lie 11.8 Å apart. There, at one mean-value k-point, away from Γ, VASP relaxed eight defect structures with PBEsol, and then, with r²SCAN, the best at each charge that the defect held. A relaxation stops, often at its first step in the second functional, once it is predicted to gain under 4 meV more in the first or 8 meV in the second, and that gain is counted. One that runs out of steps may have up to 50 meV left. The size correction (after Kumagai and Oba) uses a static permittivity of 10.5 to 16.8 by axis. Of two sites it is on the one that is lowest at a charge of −1, by 0.11 eV in PBEsol. Its other charges were started only there, and on another site its levels may differ.", "VASP then ran HSE06 on two of the defect's structures and on the perfect cell, with the atoms held. Those are the states that were stable in r²SCAN or might become so, and the hybrid hasn't tested any other charge. The valence-band top is the perfect cell's highest level, moved by r²SCAN's step from its k-point to the true top, and the gap of 6.2 eV is HSE06's by our DFT code. The 4f electrons of Pr are held in the core, so any band edge, level or trapping that they would bring is left out.", "As the Fermi level rises through the gap, the defect's charge goes from 0 to −1. (0/−1) isn't settled: at a charge of 0, the study in r²SCAN, with self-interaction taken out, traps its hole, and the hybrid binds it less than that study does, and by under 0.6 eV if at all, on a structure from that study. It isn't known whether the defect can turn positive.", "Counting from the valence-band top, the study from r²SCAN's energies, in the same gap, has (0/−1) at 1.29 eV. That study's energy at a charge of 0 isn't plain r²SCAN's, whose self-interaction tends to spread a carrier. The trapped hole's energy is taken from its orbital, as calculated in the same structure without that carrier.", "At a charge of −1, its 8 nearest O (at first 2.57 to 3.03 Å away) move about 0.15 Å outwards, and its 2 nearest F (at first 2.75 Å away) move by under 0.05 Å on average.", "With self-interaction taken out, the study in r²SCAN traps a hole 1.29 eV from the valence-band top, at a charge of 0. Methods can differ by half an eV or more on such a carrier, even on one structure.", "These further numbers aren't settled. A state at a charge of 0 isn't counted, since a carrier is bound less than in r²SCAN with its self-interaction taken out. If it is counted, then by HSE06's own states, at 0 and −1, (0/−1) lies 0.52 eV above the valence-band top.", "No starting structure put a second hole into the first one's distortion, so a state with two may lie lower than any here, which would deepen its level or add one.", "HSE06 often makes so wide a gap too narrow, by a few tenths of an eV or, in the widest, by over 2 eV, so levels may lie further from one edge or both than is given, and one just inside the true gap may be missed."]}, "run_times": {"this_property": ["Our DFT code, r²SCAN single point (30 atoms, 24 k-points): 25 s on 4 vCPUs (Intel Xeon).", "Our DFT code, HSE06 single point with band energies (30 atoms, 24 k-points, bands at 1 k-point): 79 s on 16 vCPUs (AMD EPYC).", "Our DFT code, r²SCAN single point with band energies (30 atoms, 81 k-points, bands at 4 k-points): 14 s on 16 vCPUs (Intel Xeon).", "Our DFT code, r²SCAN DFPT Γ-point phonons, permittivity and Born charges with their ground state (30 atoms, 24 k-points): 25 min on 16 vCPUs (Intel Xeon).", "pydefect, finite-size charge corrections, 14 runs: 1 to 3 s each on 4 vCPUs (AMD EPYC), summing to 30 s.", "Its runs, timed or not, include those on the perfect crystal, and the semilocal search for the defect's structures."]}}